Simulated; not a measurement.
{"formula": "BiZnO3", "space_group": "P-1", "property": "a calculation that gave no result", "of": {"calculation": "a search for hops corrected by DFT", "settings": {"ion": "Zn", "by": "vacancy", "directions": 3}}, "method": {"name": "a search for hops corrected by DFT, for the crystal as relaxed in r²SCAN", "program": "UPET 0.3.1, and the DFT code"}, "notes": ["The remaining notes are on the crystal's structure and ground state.", "The gap of an oxide of Zn, Cd, In or tetravalent Sn in r²SCAN is often half the real one."], "structure": {"cell": {"a": 5.495, "b": 5.685, "c": 7.997, "alpha": 91.88, "beta": 90.45, "gamma": 93.77}, "sites": [["Bi", "2i", 0.0096, 0.4442, 0.2133], ["Bi", "2i", 0.4919, 0.9465, 0.2765], ["Zn", "1a", 0, 0, 0], ["Zn", "1b", 0, 0, 0.5], ["Zn", "1e", 0.5, 0.5, 0], ["Zn", "1h", 0.5, 0.5, 0.5], ["O", "2i", 0.1114, 0.9082, 0.7275], ["O", "2i", 0.1657, 0.6957, 0.0391], ["O", "2i", 0.1938, 0.6559, 0.3975], ["O", "2i", 0.2814, 0.2384, 0.0989], ["O", "2i", 0.3395, 0.4503, 0.7558], ["O", "2i", 0.3434, 0.1665, 0.4741]], "relaxed_in": "r²SCAN", "starting_structure": "a calculated one from the Alexandria database"}, "ground_state": {"method": "r²SCAN", "program": "dft", "energy_above_hull_meV_per_atom": 70, "magnetic_order": "none"}, "notes_on_the_results": {"notes": ["No barrier is given for Zn by vacancies in all three directions, since DFT didn't settle the saddle in 10 steps from the learned potential's structure. The search ran in the learned potential PET-MAD, in a supercell of 80 atoms that repeats every 10.9 Å, with the crystal's lattice held. The vacancy is made by removing Zn²⁺, against a uniform background charge. In PET-MAD the perfect supercell is slightly unstable: relaxed from small random shifts, its atoms end up to 0.28 Å from their sites, and its energy falls by 0.7 meV per atom, or 0.06 eV in all. The hops are those of the distorted supercell, with one of each kind standing for the rest. As the potential relaxes it, without DFT, the vacancy is lowest at Zn1. It is 0.67 eV higher at Zn2, 0.74 eV higher at Zn3 and 0.85 eV higher at Zn4. Energies are counted from the vacancy's lowest form, and the potential's values, with the same correction for the cell's size, are in brackets. Those values and all of the potential's other figures below come from structures that the potential relaxed and DFT didn't. The vacancy's hop calculated in r²SCAN is one from Zn1 to Zn3, of 4.08 Å along [1 −1 0], with its saddle at 3.47 eV (2.89). DFT's steps broke off before they had settled the saddle at 3.47 eV, so that energy is only the last step's, and is no result. The potential's own energies, on structures that it relaxed and DFT didn't, give 2.89 eV. Taken as they stand, DFT's give a path in all three directions at 3.47 eV, which includes −0.02 eV for the cell's size, from structures that the potential relaxed and DFT didn't. That figure comes from a run that broke down, so it is no result. The path also needs 2 other kinds of hop, with lower saddles, which only the potential calculated. In the supercell the potential has 1.95 eV for the saddle that limits its own easiest path, and on the same structures, with no atom moved, a second potential, PET-OMat, has 2.09 eV."]}, "run_times": {"this_calculation": ["The learned potential PET-MAD, relaxations and nudged elastic bands for a vacancy's hops, then single points of the smaller cell in PET-OMat (79 atoms, at least 7 paths, minima and saddles relaxed again with 319 atoms): 36 min on 16 vCPUs (Intel Xeon).", "The learned potential PET-MAD, finite-difference Hessian to precondition DFT's steps, 2 runs (79 atoms): 61 to 63 s each on 4 vCPUs (AMD EPYC).", "r²SCAN single point, 13 runs (79 atoms, 1 k-point, charged cell): 22 to 30 s each on 4 vCPUs (Intel Xeon), summing to 5.6 min.", "Together these used 10 vCPU-hours."]}}